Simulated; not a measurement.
{"formula": "PuRu3C", "space_group": "Pm-3m", "property": "optical response and colour of a metal", "method": {"name": "r²SCAN", "program": "dft", "known_error": "In our tests on 21 metals, its reflectance near 633 nm missed the measured one by 4 percentage points in the median, but by 19 to 28 in copper, TiN and AuAl₂, and in an earlier test by 38 in VN."}, "notes": ["The spectrum is that of independent particles, without local fields or spin–orbit coupling. The free electrons' damping isn't calculated, but taken as 0.1 eV. The transitions between bands are smeared by 0.1 eV, and their lifetimes, which would smooth peaks and dips, are left out.", "A reflectance is a flat surface's at normal incidence, and the colour is that of its mirror reflection in daylight. They and ε are means over polarisations. The film is free-standing and has that mean ε, and the sunlight is AM1.5G. The sphere is far smaller than the wavelength, and a value for a range is a mean over photon energy. The dip is the lowest clear local minimum from 390 to 750 nm, and its place is only rough.", "The lowest plasmon is taken as the first energy at which ε₁ rises through zero with an ε₂ under 2, or under 5 if that zero is sharp. The strongest peak of energy loss can lie far higher. Over 8 eV ε₁ often grazes zero, so the plasmon can be many eV wide, and another zero could have counted. Its energy hasn't been tested against measurement.", "The remaining notes are on the crystal's structure and ground state.", "A partly filled 5f shell has several states in r²SCAN, and a calculation can end in one that is up to 0.1 eV per atom above the lowest, with another gap and another ranking of the magnetic orders. In our tests, r²SCAN's volumes for metals with moments on plutonium ran from 6% too small to 10% too large.", "The ground state's moments on plutonium are the spins alone, without the orbital moments that spin–orbit coupling brings. The real moments on plutonium, and their order, may be quite different, and in many such metals they vanish.", "DFT can miss strong correlation in the 5f bands of plutonium, so the real states at the Fermi level may be quite different.", "r²SCAN can give a metal moments that are too large, or that the real one lacks, and can choose the wrong order."], "caution": "Some of these results are doubtful; see the notes after them.", "structure": {"cell": {"a": 4.147}, "sites": [["Pu", "1a", 0, 0, 0], ["Ru", "3c", 0, 0.5, 0.5], ["C", "1b", 0.5, 0.5, 0.5]], "relaxed_in": "r²SCAN", "starting_structure": "a calculated one from the Materials Project"}, "values": {"unscreened_plasma_energy_of_free_electrons_eV": 4.31, "least_unscreened_plasma_energy_over_polarisations_eV": 4.14, "lowest_plasmon_eV": 12.84, "interband_onset_eV": null, "reflectance_percent": {"450 nm": 46, "550 nm": 53, "633 nm": 54, "650 nm": 53}, "permittivity_at_633_nm": {"ε1": 11, "ε2": 27}, "dip_in_reflectance": {"wavelength_nm": 440, "reflectance_percent": 46}, "interband_ε2": {"0.5 eV": 50, "0.75 eV": 48, "1 eV": 30, "1.25 eV": 20, "1.5 eV": 18, "2 eV": 27, "3 eV": 19, "5 eV": 14}, "colour_CIELAB": {"L*": 78, "a*": 0, "b*": 6, "C*": 6}, "sunlight_absorbed_by_an_opaque_piece_percent": 45, "daylight_through_a_10_nm_film_percent": 19, "absorption_of_a_small_sphere_in_water_um2_per_um3": {"400 to 700 nm": 9.9, "700 to 1350 nm": 5.3}, "mean_interband_ε2_from_800_to_2500_nm": 32}, "ground_state": {"method": "r²SCAN", "program": "dft", "energy_above_hull_meV_per_atom": 0, "magnetic_order": "antiferromagnetic", "kind_of_order_is_decided_in_this_method": false}, "notes_on_the_results": {"notes": ["The free electrons' plasma energy is 4.31 eV (4.4 along c, 4.4 along b and 4.1 along a). The mean ε₁ first rises through zero at 1.20 eV, but with an ε₂ of 22 that is too damped to count as a plasmon. The lowest zero that is sharp, or has little loss, is the plasmon at 12.84 eV.", "Up to 8 eV, the mean ε₂ of the transitions between bands has local peaks of 27 at 2.0 eV and 23 at 3.4 eV. It is already over 1 at 0.3 eV, the lowest energy that is looked at, so no onset is given. A clear window, in which it stays under 1 just above the plasmon, is looked for only where the plasmon lies under 5 eV.", "Between 0.5 and 5 eV, a small sphere of it in water absorbs with its most prominent peak at 1.44 eV, where its cross-section for each volume is 6.4 μm² per μm³ and ε is 5.2 + 20i for the polarisation that absorbs most. By 5 eV that cross-section has risen further, to 38. The sphere's plasmon needs ε₁ near −3.5 and a small ε₂.", "From 1.17 eV to 1.24 eV, ε₁ is negative for one polarisation and positive for another. But to count as hyperbolic it has to be larger in size than ε₂ in both, and no such range is 0.05 eV wide. Within that stretch it comes nearest at 1.21 eV, where ε is −1.9 + 20i along a and 2.0 + 22i along b.", "These are the figures of the magnetic order that is given, and can change much with that order. The plasma energy and colour can be far off if the moments are false. Correlation, which makes the electrons of a narrow f band heavier, is left out, so the real plasma energies are probably lower. Its magnetic order, with its orbitals, has less symmetry than the structure, and so adds to any difference between polarisations. Domains, or warmth, would average that part out. r²SCAN misplaces the f levels of Pu, so the transitions from or to them are unreliable.", "The remaining notes are on the crystal's structure and ground state.", "The magnetic order is undecided, since the lowest states are too close to rank with confidence."]}, "run_times": {"this_property": ["r²SCAN single point with independent-particle optics (10 atoms, 686 k-points, 99 empty bands, k·p interpolation between the k-points, spin-polarised): 11 min on 16 vCPUs (AMD EPYC)."]}}